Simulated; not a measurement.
{"formula": "Pt", "space_group": "Fm-3m", "property": "relaxed structure and ground state", "method": {"name": "RPBE", "program": "dft", "in_general": "The crystal is relaxed with density functional theory in a plane-wave PAW code, using RPBE, a GGA functional, with spin. DFT starts from a learned potential's guess (PET-MAD or PET-OMat) where that lies near the starting structure, and from the starting structure too where the guess goes far. A few collinear magnetic orders are tried wherever a moment survives, and the relaxation keeps the starting symmetry unless such an order lowers it. All this is at 0 K, for perfectly ordered crystals, without zero-point energy, spin–orbit coupling, a Hubbard U or long-range dispersion forces."}, "values": {"volume_Å3_per_atom": 15.91, "density_g_per_cm3": 20.36, "formation_energy_eV_per_atom": 0.0, "band_gap_eV": 0.0, "magnetic_order": "none"}, "structure": {"cell": {"a": 3.993}, "sites": [["Pt", "4a", 0, 0, 0]], "relaxed_in": "RPBE", "starting_structure": "a measured one from the Crystallography Open Database", "before_relaxation": {"space_group": "Fm-3m", "cell": {"a": 3.922}, "sites": [["Pt", "4a", 0, 0, 0]]}}, "measured": ["Measured at an unlisted temperature: a = 3.922 Å (Ochi et al., Inorganic Chemistry, 2013; COD 4334349). The relaxed volume is 5.5% larger."], "notes_on_the_results": {"notes": ["Relaxed Pt: space group Fm-3m, 1 atom in the primitive cell, 15.91 Å³ per atom, 20.36 g/cm³", "Neighbours: Pt has 12 Pt at 2.82 Å [cuboctahedron].", "Formation energy: 0.000 eV per atom, from fcc Pt (space group Fm-3m).", "Magnetism: no moments. No lower state came from starting with parallel or opposed spins.", "Band gap (RPBE): none, so it is a metal. The density of states at the Fermi level, averaged over about 0.1 eV, is 2.16 per eV per atom."]}, "run_times": {"this_calculation": ["RPBE single point, 6 runs: from 1 s (1 atom, 8×8×8 k-mesh, spin-polarised) to 3 s (2 atoms, 1,728 k-points, spin-polarised, light settings) on 4 vCPUs, summing to 10 s.", "RPBE relaxation, 2 runs (1 atom): 3 s (18×18×18 k-mesh, 6 steps) and 4 s (23×23×23 k-mesh, 4 steps) on 4 vCPUs (AMD EPYC).", "RPBE single point with band energies (1 atom, 14×14×14 k-mesh, bands at 376 k-points): 2 s on 4 vCPUs (Intel Xeon).", "Together these used 76 vCPU-seconds."]}}